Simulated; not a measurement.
{"formula": "In4Te3", "space_group": "Pnnm", "property": "relaxed structure and ground state", "method": {"name": "PBE0", "program": "dft", "in_general": "The crystal is relaxed with density functional theory in a plane-wave PAW code, using PBE0, a hybrid functional with a quarter of exact exchange, with spin. DFT starts from a learned potential's guess (PET-MAD or PET-OMat) where that lies near the starting structure, and from the starting structure too where the guess goes far. A few collinear magnetic orders are tried wherever a moment survives, and the relaxation keeps the starting symmetry unless such an order lowers it. All this is at 0 K, for perfectly ordered crystals, without zero-point energy, spin–orbit coupling, a Hubbard U or long-range dispersion forces. Here r²SCAN relaxes each crystal first and searches its magnetic orders. PBE0 then relaxes it again on a coarser k-mesh, and its energy is corrected to the usual mesh by the change that r²SCAN shows between the two. In HSE06, where we tested it, that leaves an error of about 2 meV per atom in an insulator, and up to 20 in a metal. Where both functionals give a crystal no moments and a gap of over 0.15 eV, and r²SCAN shows that the coarser mesh displaces its structure, that is corrected in the same way.", "caveats": ["PBE0 is meant for wide gaps. In our tests, those that it put under 5 eV were 0.5 eV too wide on average, though ZnO's and AgCl's were a little too narrow.", "Spin–orbit coupling, which is left out, may narrow this gap. In our tests on 257 tellurides, pooled over methods from PBE and r²SCAN to hybrids and G₀W₀, it took 0.2 eV off the gap in the median, and up to 0.6."]}, "values": {"volume_Å3_per_atom": 33.26, "density_g_per_cm3": 6.01, "formation_energy_eV_per_atom": -0.394, "band_gap_eV": 1.22, "least_direct_gap_eV": 1.22, "magnetic_order": "none"}, "structure": {"cell": {"a": 12.938, "b": 16.241, "c": 4.432}, "sites": [["In", "4g", 0.0324, 0.1892, 0], ["In", "4g", 0.1087, 0.4289, 0], ["In", "4g", 0.1474, 0.0436, 0], ["In", "4g", 0.1501, 0.7156, 0], ["Te", "4g", 0.3525, 0.4341, 0], ["Te", "4g", 0.3599, 0.1013, 0], ["Te", "4g", 0.3553, 0.7763, 0]], "relaxed_in": "PBE0", "starting_structure": "a measured one from the Crystallography Open Database", "before_relaxation": {"space_group": "Pnnm", "cell": {"a": 12.756, "b": 15.63, "c": 4.441}, "sites": [["In", "4g", 0.0248, 0.1831, 0], ["In", "4g", 0.1019, 0.4276, 0], ["In", "4g", 0.1459, 0.036, 0], ["In", "4g", 0.1551, 0.7154, 0], ["Te", "4g", 0.3519, 0.4223, 0], ["Te", "4g", 0.3605, 0.0965, 0], ["Te", "4g", 0.3626, 0.7739, 0]]}}, "measured": ["Measured at an unlisted temperature: a = 12.756 Å, b = 15.630 Å and c = 4.441 Å (Hogg and Sutherland, Acta Crystallographica B 29, 2483, 1973; COD 2106339). The relaxed volume is 5.2% larger. In the measured cell, the relaxed fractional coordinates put every atom within 0.19 Å of its measured place."], "notes_on_the_results": {"notes": ["Relaxed In₄Te₃: space group Pnnm, 28 atoms in the primitive cell, 33.26 Å³ per atom, 6.01 g/cm³", "Neighbours: In1 has 2 In at 2.79 and 2.82 Å and 2 Te at 3.00 Å [2 more Te at 3.79 Å]. In2 has 5 Te (1 at 3.16, 2 at 3.36 and 2 at 3.59 Å) and 1 In at 3.64 Å [2 more Te at 3.94 Å]. In3 and In4 have 1 In at 2.79 to 2.82 Å and 3 Te at 2.83 to 2.90 Å [InTe₃, with angles of 100, 102, 103 and 105°]. Te1 has 3 In (2 at 2.84 and 1 at 3.16 Å). Te2 has 5 In (2 at 2.89, 1 at 2.90 and 2 at 3.59 Å). Te3 has 5 In (1 at 2.83, 2 at 3.00 and 2 at 3.36 Å).", "DFT ends in this structure both from the starting structure and from a learned potential's guess. Those two relaxations were in r²SCAN, from whose result PBE0 went on.", "Formation energy: −0.394 eV per atom, from tetragonal In (space group I4/mmm) and trigonal Te (space group P3_121).", "Magnetism: no moments.", "r²SCAN had relaxed the crystal to 33.19 Å³ per atom.", "Band gap (PBE0): 1.22 eV, direct, at Γ. Spin–orbit coupling, which is left out, may narrow this gap. In our tests on 257 tellurides, pooled over methods from PBE and r²SCAN to hybrids and G₀W₀, it took 0.2 eV off the gap in the median, and up to 0.6. On this structure r²SCAN's gap is 0.49 eV, and direct. PBE0 is meant for wide gaps. In our tests, those that it put under 5 eV were 0.5 eV too wide on average, though ZnO's and AgCl's were a little too narrow."]}, "run_times": {"this_calculation": ["The learned potential PET-MAD, first guess at the structure, which DFT may not use (28 atoms): 17 s on 4 vCPUs (AMD EPYC).", "r²SCAN single point, 5 runs (28 atoms, 12 k-points): from 21 s (light settings) to 85 s (spin-polarised) on 4 vCPUs (AMD EPYC), summing to 4.0 min.", "r²SCAN single point (28 atoms, 48 k-points): 22 s on 16 vCPUs (Intel Xeon).", "r²SCAN relaxation, 4 runs (28 atoms): from 20 s (12 k-points, 4 steps) to 59 s (24 k-points, 9 steps) on 16 vCPUs (Intel Xeon), summing to 2.7 min.", "PBE0 relaxation (28 atoms, 12 k-points, 8 steps): 4.6 min on 32 vCPUs (Intel Xeon).", "r²SCAN single point with band energies, 2 runs (28 atoms, 24 k-points): 10 s (bands at 4 k-points) and 41 s (bands at 66 k-points) on 16 vCPUs.", "PBE0 single point (28 atoms, 6 k-points): 24 s on 32 vCPUs (AMD EPYC).", "PBE0 single point with band energies (28 atoms, 6 k-points, bands at 3 k-points): 38 s on 32 vCPUs (AMD EPYC).", "Together these used 4.3 vCPU-hours."]}}